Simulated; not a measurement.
{"formula": "Tl3Ba2UTe6", "space_group": "C2/m", "property": "refractive index and optical absorption", "method": {"name": "r²SCAN+rVV10 by independent particles, moved to HSE06's gap, without excitons, local fields, phonons or spin–orbit coupling", "program": "dft", "known_error": "We have no test on magnets, and in our tests on 54 other crystals with direct gaps over 1.2 eV, it missed the refractive index measured below the gap by 3% on average."}, "notes": ["Spin–orbit coupling, which is left out, splits a partly filled f shell, and may change the gap and this spectrum markedly.", "The onsets share the error of HSE06's gap. We have no test on such magnets, and in our tests on four magnetic dioxides of actinides HSE06 missed the measured gap by 0.3 eV on average.", "The remaining notes are on the crystal's structure and ground state.", "A partly filled 5f shell has several states in r²SCAN, and a calculation can end in one that is up to 0.1 eV per atom above the lowest, with another gap and another ranking of the magnetic orders.", "The ground state's moments on uranium are the spins alone, without the orbital moments that spin–orbit coupling brings. The real moments on uranium, and their order, may be quite different, or they may vanish.", "With moments on an open 5f shell, the gap in r²SCAN+rVV10 was typically one to two thirds of HSE06's in our tests, both without spin–orbit coupling, which may narrow them.", "r²SCAN+rVV10 can choose the wrong magnetic order, or give one to a crystal that really has none."], "caution": "Some of these results are doubtful; see the notes after them.", "values": {"refractive_index_at_long_wavelengths": 3.07, "electronic_permittivity": 9.45, "refractive_index_at_589_nm": 3.05, "refractive_index_at_589_nm_by_polarisation": {"at 12° from a": 2.96, "along b": 3.04, "at 31° from c": 3.14}, "birefringence_at_long_wavelengths": 0.163, "birefringence_at_589_nm": 0.189, "abbe_number": null, "onset_of_direct_absorption_at_1_per_μm_eV": 1.09, "onset_above_band_gap_eV": 0.16, "onset_of_direct_absorption_at_10_per_μm_eV": 1.26, "direct_absorption_at_589_nm_per_μm": 14, "efficiency_of_an_ideal_solar_cell_0.5_μm_thick_by_direct_absorption_percent": 26.6}, "structure": {"cell": {"a": 8.35, "b": 14.288, "c": 8.277, "beta": 109.28}, "sites": [["Tl", "2a", 0, 0, 0], ["Tl", "4g", 0, 0.3297, 0], ["Ba", "4h", 0, 0.165, 0.5], ["U", "2d", 0, 0.5, 0.5], ["Te", "4i", 0.2876, 0, 0.7369], ["Te", "8j", 0.2219, 0.3536, 0.7261]], "relaxed_in": "r²SCAN+rVV10", "starting_structure": "a calculated one from the Alexandria database"}, "ground_state": {"method": "r²SCAN+rVV10", "program": "dft", "energy_above_hull_meV_per_atom": 28, "magnetic_order": "antiferromagnetic"}, "notes_on_the_results": {"notes": ["Every transition is moved up by 0.13 eV, which makes the least direct gap 0.96 eV, as in HSE06. The band gap in HSE06 is 0.93 eV, and without phonons nothing is absorbed between the two.", "The transition across r²SCAN+rVV10's least direct gap is forbidden or nearly so: its Kane energy 2|p|²/m is under 0.01 eV. The first transition at that point whose mean Kane energy is 1 eV or more lies 2.27 eV higher.", "The polarisations' onsets lie close together: their spread, from where one reaches 1 per μm to where all do, is 0.06 eV.", "Up to 8 eV, the mean ε₂, smoothed by 0.1 eV, has peaks of 4.4 at 1.4 eV and 13 at 3.8 eV.", "Light of 589 nm lies above the direct gap, so the index there is the real part of a complex one, which we haven't tested and which can change fast with the wavelength. The mean index rises by 0.1639 from 656 to 486 nm, for an Abbe number of 12.5, which doesn't count, since the crystal absorbs at or near those wavelengths.", "Sunlight (AM1.5G) offers 51.9 mA/cm² above the band gap of 0.93 eV, of which a film 500 nm thick on a mirror, with no reflection at its front, absorbs 45.4. With only the radiative loss of a perfect absorber with that gap, a film's efficiency would be 26.6%.", "In a magnet one shift for all transitions is crude, and those within an ion's own shell, which colour many such crystals, are missing. With Tl and uranium, spin–orbit coupling could lower the edge by anything from almost nothing to about 1.2 eV, and no value from this spectrum is corrected for that. If p, d or f levels of Tl, uranium and Te form a band edge, spin–orbit coupling mixes them, which can brighten a weak or forbidden transition, though not one that parity forbids. r²SCAN+rVV10 misplaces the f levels of uranium, so the transitions from or to them are unreliable.", "The remaining notes are on the crystal's structure and ground state.", "The ground state's band edges weren't searched for again with spin–orbit coupling, so its gap with that may be too wide."]}, "run_times": {"this_property": ["HSE06 single point with band energies, 2 runs (24 atoms, 9 k-points, bands at 7 k-points, spin-polarised): 18 to 26 min each on 32 vCPUs (Intel Xeon).", "PBEsol+U single point, 2 runs (24 atoms, 3 k-points, spin-polarised): 26 to 76 s each on 4 vCPUs (Intel Xeon).", "PBEsol+U search for the lowest filling of the orbitals (24 atoms, 3 k-points, spin-polarised, light settings): 5.9 min on 4 vCPUs (Intel Xeon).", "r²SCAN+rVV10 single point with independent-particle optics, 2 runs (24 atoms, 42 k-points, spin-polarised): 7.0 min (1 k-point for the optics, 86 empty bands) and 3.0 h (200 empty bands, k·p interpolation between the k-points) on 16 vCPUs (Intel Xeon).", "Together these used 73 vCPU-hours."]}}